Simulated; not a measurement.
{"formula": "Cu2Al2TeS3", "space_group": "C2", "property": "point defect", "of": {"defect": "S vacancy", "site": ["S", "4c", 0.25, 0.2785, 0.7402]}, "method": {"name": "DD-RSH-CAM supercell at one k-point, with the atoms held where r²SCAN left them after a search in PBEsol, and corrected for its size", "program": "VASP 6.6.1, with our DFT code for the band gap and the permittivities, our DFT code for the step to the valence-band top, and pydefect 0.10.1 for the correction", "known_error": "Seven anion vacancies' levels were 0.2 eV from measured ones on average. Any check of this hybrid's levels against measurement, here or in the notes, used r²SCAN's step from the supercell's highest filled level to the valence-band top. None was repeated with the hybrid's own step, which is used here. That step is calculated in our DFT code, and is taken to be the same in VASP."}, "notes": ["Only the nearest neighbours are listed, so longer bonds may be left out.", "The remaining notes are on the crystal's structure and ground state.", "r²SCAN puts Cu's and Ag's filled d levels too high, so such a compound's gap is typically 0.6 to 1.1 eV too narrow, and can close."], "values": {"host_band_gap_eV": 2.93, "stable_charges": null, "transition_levels": [{"charges": "+2/0", "above_valence_band_eV": 0.98, "below_conduction_band_eV": 1.94}, {"charges": "0/-1", "above_valence_band_eV": null, "below_conduction_band_eV": null}, {"charges": "-1/-2", "above_valence_band_eV": null, "below_conduction_band_eV": null}]}, "structure": {"cell": {"a": 12.073, "b": 5.477, "c": 5.485, "beta": 116.09}, "sites": [["Cu", "4c", 0.1373, 0, 0.8612], ["Al", "4c", 0.1321, 0.5441, 0.4006], ["Te", "2a", 0, 0.2658, 0], ["S", "2b", 0, 0.7727, 0.5], ["S", "4c", 0.25, 0.2785, 0.7402]], "relaxed_in": "r²SCAN", "starting_structure": "a calculated one from the Open Quantum Materials Database"}, "ground_state": {"method": "r²SCAN", "program": "our DFT code", "energy_above_hull_meV_per_atom": 46, "magnetic_order": "none"}, "notes_on_the_results": {"notes": ["Charges from +2 to −4 were calculated, in a supercell of 48 atoms whose images lie 10.2 Å apart. There, at one mean-value k-point, away from Γ, VASP relaxed 21 defect structures with PBEsol, and then, with r²SCAN, the best at each charge that the defect held. A relaxation stops, often at its first step in the second functional, once it is predicted to gain under 4 meV more in the first or 8 meV in the second, and that gain is counted. One that runs out of steps may have up to 50 meV left. The size correction (after Kumagai and Oba) uses a static permittivity of 8.5 to 9.1 by axis. Of two sites it is on the one that is lowest in PBEsol at a charge of +2. Its other charges were started only there, and on another site its levels may differ.", "VASP then ran DD-RSH-CAM on seven of the defect's structures and on the perfect cell, with the atoms held. Those are the states that were stable in r²SCAN or might become so, and the hybrid hasn't tested any other charge. The valence-band top is the perfect cell's highest level, moved by DD-RSH-CAM's own step from its k-point to the true top, and the gap of 2.9 eV is DD-RSH-CAM's by our DFT code. These values leave out spin–orbit coupling, which hardly changes the ground state's gap. The step from the perfect cell's highest filled level to the valence-band top is 0.07 eV, by two DD-RSH-CAM runs in our DFT code on r²SCAN's structures: the perfect supercell at its one k-point, and the crystal's own cell on a k-mesh. Having only one k-point shifts that level, usually downwards through the exact exchange, and counting the step from it cancels that error. DD-RSH-CAM's share of exact exchange falls from 100% at short range to 15% at long range, which is the inverse of the crystal's electronic permittivity, and is half way between at 0.4 Å. In our tests DD-RSH-CAM gives Cu₂O its measured gap, but makes those of CuCl, CuBr and CuI 0.5 to 0.8 eV too wide.", "The level (+2/0) lies 0.98 eV above the valence-band top and 1.94 eV below the conduction-band bottom. It takes more than one electron at once (negative U), and there the charge +1 lies 0.98 eV higher.", "At a charge of +2, one Al atom nearby moves 1.5 Å away from the site, and then has 2 S at 2.24 to 2.27 Å, 1 Te at 2.60 Å and 1 Cu at 2.66 Å, while one other Al atom moves 1.4 Å away from the site. At a charge of 0, one Cu atom nearby moves 1.2 Å towards the site, and then has 1 Cu at 2.40 Å, 1 Te at 2.62 Å, 2 Al at 2.64 to 2.69 Å and 1 S at 2.83 Å, while one other Cu atom moves 1.1 Å towards the site. At a charge of −1, with one unpaired electron and 67% of the atoms' spin on two Al, two Cu and one Te, one Cu atom nearby moves 1.4 Å towards the site, and then has 1 Cu at 2.35 Å, 2 Al at 2.43 to 2.60 Å and 1 Te at 2.61 Å, while one other Cu atom moves 1.2 Å towards the site. At a charge of −2, one Cu atom nearby moves 1.8 Å towards the site, and then has 2 Al at 2.29 to 2.42 Å and 1 Cu at 2.41 Å.", "The study in r²SCAN has these doubts, which the hybrid hasn't tested. A separate search, for the crystal's doping limits, found this defect lower at a charge of −1 and −2, though perhaps on another site. So a stable charge or a level may be missing or wrong here.", "Separate calculations, on this crystal or similar ones, suggest that, at a charge of −2, the vacancy may have a lower structure than this search found, in which an atom of another element has left its own site for the empty one. So the values that this is estimated to change most aren't given, and others may be off by some tenths of an eV. The other values and notes are for the structures that were found, which may persist behind a barrier that wasn't calculated.", "At some charges this defect may have a lower structure than the one that is described here, on this site or another. So the values that this is likeliest to change aren't given, and the others are for the structures that were found."]}, "run_times": {"this_property": ["Our DFT code, r²SCAN DFPT permittivity and Born charges with their ground state (8 atoms, 96 k-points, further k-points of its own for the field's response): 50 s on 16 vCPUs (AMD EPYC).", "Our DFT code, RPA@r²SCAN dielectric matrix at one q-point with its ground state (8 atoms, 4 k-points, 679 empty bands, 150 eV screening cutoff): 13 s on 16 vCPUs (AMD EPYC).", "Our DFT code, DD-RSH-CAM single point (8 atoms, 60 k-points): 76 s on 16 vCPUs (AMD EPYC).", "Our DFT code, DD-RSH-CAM's screened stand-in single point with band energies (8 atoms, 60 k-points, bands at 4 k-points): 2.2 min on 16 vCPUs (AMD EPYC).", "Our DFT code, r²SCAN single point (8 atoms, 60 k-points): 9 s on 4 vCPUs (AMD EPYC).", "Our DFT code, HSE06 single point with band energies (8 atoms, 60 k-points, bands at 4 k-points): 75 s on 16 vCPUs (AMD EPYC).", "Our DFT code, r²SCAN single point with band energies (8 atoms, 128 k-points, bands at 4 k-points): 7 s on 4 vCPUs (AMD EPYC).", "Our DFT code, r²SCAN DFPT Γ-point phonons, permittivity and Born charges with their ground state (8 atoms, 96 k-points, further k-points of its own for the field's response): 49 s on 16 vCPUs (AMD EPYC).", "pydefect, finite-size charge corrections, 29 runs: 2 to 3 s each on 4 vCPUs (AMD EPYC), summing to 59 s.", "Our DFT code, DD-RSH-CAM single point of the perfect supercell for the step to the valence-band top (48 atoms, 1 k-point): 13 s on 16 vCPUs (Intel Xeon).", "Our DFT code, DD-RSH-CAM single point with band edges for the step to the valence-band top (8 atoms, 125 k-points): 18 s on 16 vCPUs (Intel Xeon).", "Its runs, timed or not, include those on the perfect crystal, and the semilocal search for the defect's structures."]}}